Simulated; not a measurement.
{"formula": "MgGeN2", "space_group": "Cm", "property": "elastic stiffness", "method": {"name": "r²SCAN, from the stresses under strains of about 1% with the atoms relaxed, at 0 K", "program": "dft", "known_error": "In our tests of r²SCAN on semiconductors and insulators without moments, the bulk modulus was typically 6% from the measured one (167 crystals), and the shear modulus 4%, mostly too high (57)."}, "notes": ["The constants are the independent ones, in Voigt's notation, with x along a and y in the plane of a and b.", "The first three moduli are a polycrystal's, as Hill's means of Reuss's and Voigt's bounds, and they give the sound speeds and the Debye temperature. The hydrostatic bulk modulus is a single crystal's, in the limit of zero pressure. The minimum conductivity is Cahill's estimate of what vibrations alone would carry in the same solid fully disordered, at high temperature, and isn't the crystal's.", "An elastically stable crystal can still have unstable vibrations.", "The remaining notes are on the crystal's structure and ground state.", "The gap in r²SCAN is typically 20 to 30% too narrow, by our tests."], "values": {"bulk_modulus_GPa": 159, "shear_modulus_GPa": 86.6, "young_modulus_GPa": 220, "poisson_ratio": 0.27, "elastically_stable": true, "elastic_constants_GPa": {"C11": 331, "C12": 45.9, "C13": 105, "C22": 335, "C23": 94.9, "C33": 276, "C44": 94.9, "C55": 106, "C66": 58.2, "C15": 6.5, "C25": 32.1, "C35": -38.1, "C46": 35.5}, "density_g_per_cm3": 4.4, "hydrostatic_bulk_modulus_GPa": 159, "bulk_modulus_bounds_GPa": [159, 159], "shear_modulus_bounds_GPa": [75.1, 98.2], "universal_anisotropy_index": 1.5, "bulk_over_shear_modulus": 1.84, "young_moduli_along_x_y_z_GPa": [287, 282, 201], "linear_compressibilities_along_x_y_z_per_TPa": [2.06, 2.1, 2.11], "longitudinal_sound_speed_km_per_s": 7.9, "transverse_sound_speed_km_per_s": 4.43, "mean_sound_speed_km_per_s": 4.94, "debye_temperature_K": 646, "minimum_lattice_thermal_conductivity_W_per_m_K": 1.8}, "measured": ["Measured on MgGeN2 (Pna21): density 4.41 g/cm³ (X-ray density, X-ray powder diffraction)."], "structure": {"cell": {"a": 10.547, "b": 3.149, "c": 5.738, "beta": 98.56}, "sites": [["Mg", "2a", 0, 0, 0], ["Mg", "2a", 0.2491, 0, 0.7536], ["Ge", "2a", 0.4955, 0, 0.5144], ["Ge", "2a", 0.7463, 0, 0.2661], ["N", "2a", 0.2004, 0, 0.0944], ["N", "2a", 0.4428, 0, 0.7956], ["N", "2a", 0.6728, 0, 0.5405], ["N", "2a", 0.9296, 0, 0.3325]], "relaxed_in": "r²SCAN", "starting_structure": "a calculated one from the Alexandria database"}, "ground_state": {"method": "r²SCAN", "program": "dft", "energy_above_hull_meV_per_atom": 99, "magnetic_order": "none"}, "notes_on_the_results": {"notes": ["The remaining notes are on the crystal's structure and ground state.", "The crystal lies 99 meV per atom above another structure of this formula, one from the Materials Project in space group Pna2_1."]}, "run_times": {"this_property": ["r²SCAN relaxation in a fixed cell for the elastic constants, 9 runs (8 atoms, 200 k-points): from 7 s (2 steps) to 21 s (5 steps) on 16 vCPUs (AMD EPYC), summing to 1.9 min."]}}